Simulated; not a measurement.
{"formula": "CuMnSe4", "space_group": "P2_1/c", "property": "plasma frequency and Fermi velocity", "method": {"name": "r²SCAN", "program": "The DFT code and BoltzTraP2 26.3.1", "known_error": "In our tests on 28 metals, its plasma frequencies missed the measured ones by 13% in the median and were mostly too high, most of all in the magnets Fe and FeSn, at 1.7 and 2.6 times the measured."}, "notes": ["BoltzTraP2 interpolated the bands from 257 irreducible k-points. The sums over the Fermi surface are at 300 K, without spin–orbit coupling. The plasma frequency is Drude's, unscreened. All electrons are taken to have one mean free path λ, which isn't calculated. Correlations that make electrons heavier are left out.", "These are the figures of the magnetic order that is given, and can change much with that order.", "The remaining notes are on the crystal's structure and ground state.", "Without a U, r²SCAN can turn an insulating sulfide or selenide with moments into a metal, as r²SCAN did GaV₄S₈ in our tests, though most such metals had no gap in HSE06 either.", "r²SCAN can give a metal moments that are too large, or that the real one lacks, and can choose the wrong order."], "structure": {"cell": {"a": 6.244, "b": 6.253, "c": 6.265, "beta": 90.35}, "sites": [["Cu", "2a", 0, 0, 0], ["Mn", "2d", 0.5, 0, 0.5], ["Se", "4e", 0.1034, 0.1119, 0.3891], ["Se", "4e", 0.3838, 0.606, 0.3943]], "relaxed_in": "r²SCAN", "starting_structure": "a calculated one from the Materials Project"}, "values": {"plasma_frequency_eV": 2.65, "rms_fermi_velocity_1e5_m_per_s": 4.03, "resistivity_times_mean_free_path_1e-16_ohm_m2": 28.8, "lowest_plasma_frequency_eV": 2.48, "highest_plasma_frequency_eV": 2.73, "resistivity_times_mean_free_path_along_best_axis_1e-16_ohm_m2": 27.0, "resistivity_times_mean_free_path_along_worst_axis_1e-16_ohm_m2": 33.0, "spin_polarisation_of_current_percent": 70}, "ground_state": {"method": "r²SCAN", "program": "dft", "energy_above_hull_meV_per_atom": 38, "magnetic_order": "ferromagnetic"}, "notes_on_the_results": {"notes": ["The plasma frequency is 2.48 eV at 12° from a and 2.73 across that direction, with a root mean square of 2.65.", "The resistivity times λ is 27.0 × 10⁻¹⁶ Ω m² at 11° from the normal to the ab plane, 27.2 along b and 33.0 at 11° from a, with a harmonic mean of 28.8.", "The mean plasma frequency is 2.44 eV for the majority spin and 1.02 eV for the minority spin, which add in squares. In these sums the two spins have 0.29 and 0.04 states per eV and atom, with root-mean-square velocities of 3.99 and 4.29 × 10⁵ m/s. With one relaxation time, the current's spin polarisation is 70%, in favour of the majority spin."]}, "run_times": {"this_property": ["r²SCAN single point with band energies, 3 runs (12 atoms, 360 k-points, spin-polarised): from 61 s (bands at 320 k-points) to 2.7 min (bands at 257 k-points) on 16 vCPUs (Intel Xeon), summing to 5.4 min.", "BoltzTraP2, band interpolation and Boltzmann transport, 2 runs (12 atoms, 7 bands): 4 s (92 irreducible k-points) and 7 s (257 irreducible k-points) on 4 vCPUs (AMD EPYC).", "Together these used 87 vCPU-minutes."]}}